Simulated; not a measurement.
{"formula": "Sc7Ir2S2", "space_group": "Imm2", "property": "relaxed structure and formation energy", "method": {"name": "r²SCAN", "program": "dft", "known_error": "On alloys and other crystals with few anions or none in our tests, it missed measured formation enthalpies by 0.05 eV per atom and volumes by 1.5% on average. Its competing phases and elements may have used any of our builds. Put on one zero, their energies agreed within 0.13 meV per atom in nine of ten, but about one magnetic run in fifty ended in another state."}, "notes": ["A learned potential took the relaxation's first steps, and DFT finished it. No distortion of lower symmetry was looked for, except any that an order of spins or orbitals brings, so the crystal may be unstable against one.", "The values with spin–orbit coupling rest on a further run, with no atom moved. All the others leave it out.", "The hull is built from a list of measured and predicted phases of these elements, in the same method. Most of those were relaxed by a learned potential and then loosely by DFT, which in a few left the potential's cell as it was.", "In our tests the cohesive energies of 22 transition metals missed by 0.4 eV per atom on average, and a compound carries its elements' errors in proportion.", "The states at the Fermi level are averaged over about 0.1 eV.", "A label such as Sc1 counts that element's sites, in the structure's order.", "The formation energy is relative to hcp Sc (ferromagnetic in r²SCAN, unlike the real metal; the moments lower that metal by about 40 meV per Sc atom), fcc Ir and orthorhombic S₈.", "Our list of phases has no other structure of this formula, so none was compared."], "structure": {"cell": {"a": 3.656, "b": 13.747, "c": 8.47}, "sites": [["Sc", "2a", 0, 0, 0], ["Sc", "4d", 0, 0.1199, 0.4088], ["Sc", "4d", 0, 0.3191, 0.6302], ["Sc", "4d", 0, 0.3653, 0.2502], ["Ir", "4d", 0, 0.2368, 0.9317], ["S", "2a", 0, 0, 0.655], ["S", "2b", 0, 0.5, 0.7517]], "relaxed_in": "r²SCAN", "before_relaxation": {"source": "a calculated one, made by putting other elements into a structure from the Materials Project or the Crystallography Open Database and relaxing it with the learned potential PET-OMat", "space_group": "Imm2", "cell": {"a": 3.626, "b": 13.876, "c": 8.548}, "sites": [["Sc", "2a", 0, 0, 0], ["Sc", "4d", 0, 0.1181, 0.4059], ["Sc", "4d", 0, 0.3195, 0.6231], ["Sc", "4d", 0, 0.3676, 0.2476], ["Ir", "4d", 0, 0.2376, 0.9201], ["S", "2a", 0, 0, 0.6532], ["S", "2b", 0, 0.5, 0.7454]]}}, "values": {"formation_energy_eV_per_atom": -1.233, "energy_above_hull_meV_per_atom": 34, "cohesive_energy_eV_per_atom": 5.63, "band_gap_eV": 0.0, "states_at_fermi_level_per_eV_per_atom": 0.51, "unenhanced_sommerfeld_coefficient_mJ_per_K2_per_mol_of_atoms": 1.2, "density_g_per_cm3": 5.95, "volume_Å3_per_atom": 19.35, "magnetic_order": "none", "formation_energy_with_spin_orbit_eV_per_atom": -1.231, "band_gap_with_spin_orbit_eV": 0.0, "states_at_fermi_level_with_spin_orbit_per_eV_per_atom": 0.5, "dimensions_of_bonding": 3, "is_polar": true, "nearest_neighbours_Å": {"Sc–Ir": 2.6, "Sc–S": 2.66}, "neighbours": {"Sc1": "3 S (2 at 2.81 and 1 at 2.92 Å), 10 Sc (4 at 3.28, 4 at 3.35 and 2 at 3.66 Å) and 2 Ir at 3.31 Å", "Sc2": "3 S (1 at 2.66 and 2 at 2.80 Å), 2 Ir at 2.69 Å and 9 Sc at 3.10 to 3.66 Å", "Sc3": "3 Ir (2 at 2.60 and 1 at 2.79 Å), 1 S at 2.69 Å and 10 Sc at 3.10 to 3.66 Å", "Sc4": "2 S at 2.72 Å, 3 Ir (2 at 2.77 and 1 at 3.22 Å) and 11 Sc at 3.28 to 3.70 Å", "Ir": "9 Sc (7 at 2.60 to 2.79 and 2 at 3.22 to 3.31 Å)", "S1": "7 Sc (2 at 2.66, 4 at 2.72 and 1 at 2.92 Å)", "S2": "8 Sc (2 at 2.69, 4 at 2.80 and 2 at 2.81 Å)"}, "shortest_distances_of_other_pairs_Å": {"Ir–Ir": 3.66}, "lowest_mixture_of_other_formulas": [{"formula": "Sc11Ir4", "space_group": "Fm-3m", "share_of_atoms": 0.584, "formation_energy_eV_per_atom": -0.746, "structure_is_from": "the Materials Project"}, {"formula": "ScS", "space_group": "P6_3/mmc", "share_of_atoms": 0.364, "formation_energy_eV_per_atom": -2.123, "structure_is_by_analogy": true}, {"formula": "ScIr", "space_group": "Pm-3m", "share_of_atoms": 0.052, "formation_energy_eV_per_atom": -1.122, "structure_is_from": "the Materials Project"}], "energy_above_that_mixture_meV_per_atom": 34}, "notes_on_the_results": {"notes": ["Through its 1 to 3 S, each Sc shares a face with 0 to 1 Sc, edges with 0 to 2 Sc, and corners with 7 to 16 Sc (Sc–S–Sc 69 to 146°). That count leaves out Ir.", "No lower state came from starting with parallel or opposed spins. The first, coarse run had moments, which died in the relaxation."]}, "run_times": {"relaxation_and_ground_state": ["The learned potential PET-MAD, first guess at the structure, which DFT may not use (11 atoms): 15 s on 4 vCPUs (Intel Xeon).", "r²SCAN single point, 7 runs (11 atoms): from 16 s (192 k-points, light settings) to 59 s (192 k-points, spin-polarised, light settings) on 4 vCPUs, summing to 4.5 min.", "r²SCAN single point, 4 runs (spin-polarised, light settings): from 22 s (11 atoms, 192 k-points) to 36 s (22 atoms, 96 k-points) on 16 vCPUs (AMD EPYC), summing to 1.9 min.", "r²SCAN relaxation, 2 runs (11 atoms, 216 k-points, spin-polarised, 6 steps): 21 to 44 s each on 16 vCPUs (AMD EPYC).", "r²SCAN single point with band energies (11 atoms, 225 k-points, bands at 205 k-points): 23 s on 16 vCPUs (AMD EPYC).", "r²SCAN single point with density of states (11 atoms, 128 k-points, 1,024-point k-mesh for the density of states): 15 s on 16 vCPUs (AMD EPYC).", "r²SCAN+SOC single point with density of states (11 atoms, 128 k-points, 1,024-point k-mesh for the density of states): 58 s on 16 vCPUs (AMD EPYC).", "Together these used 93 vCPU-minutes."]}}